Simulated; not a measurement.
{"formula": "SrScPO", "space_group": "Pmc2_1", "property": "large polarons", "method": {"name": "r²SCAN, by Fröhlich's model and Feynman's solution of it, from the band masses, the Born charges and the vibrations at Γ", "program": "dft", "known_error": "In our tests on six simple semiconductors and halides, the electrons' coupling lay within 20% of the value that follows from measurements in five (listed by Devreese, arXiv:cond-mat/0004497) and was half of it in CuCl (whose measured phonon we took from memory), and holes, edges of d or f bands and compounds of Pb, Bi or Po weren't tested."}, "notes": ["Masses are in electron masses, at the polar phonons' energy from each band edge, and α is the Fröhlich coupling. The model leaves out short-range forces, which can trap a carrier whatever its α.", "Here k is in the reciprocal vectors of the cell that is given.", "The remaining notes are on the crystal's structure and ground state.", "The gap in r²SCAN is typically 20 to 30% too narrow, by our tests."], "caution": "Some of these results are doubtful; see the notes after them.", "structure": {"cell": {"a": 4.506, "b": 6.892, "c": 6.12}, "sites": [["Sr", "2a", 0, 0.2145, 0], ["Sc", "2b", 0.5, 0.3797, 0.4102], ["P", "2a", 0, 0.231, 0.5066], ["O", "2b", 0.5, 0.3726, 0.0792]], "relaxed_in": "r²SCAN", "starting_structure": "a calculated one from the Open Quantum Materials Database"}, "values": {"electron_frohlich_coupling": 1.72, "electron_polaron_binding_meV": 80, "electron_polaron_mass_m_e": 1.5, "hole_frohlich_coupling": 1.28, "hole_polaron_binding_meV": 60, "hole_polaron_mass_m_e": 0.8, "mean_longitudinal_polar_phonon_meV": 46}, "ground_state": {"method": "r²SCAN", "program": "dft", "energy_above_hull_meV_per_atom": 105, "magnetic_order": "none"}, "notes_on_the_results": {"notes": ["ε∞ is 5.49 and ε₀ is 10.9, and 1/ε∞ − 1/ε₀, as a mean over directions, is 0.0913. The longitudinal polar modes that screen most lie between 22 and 75 meV. One mean stands for them only roughly.", "Electrons, at the zone-boundary point k = (0.5, 0.5, 0): the conductivity mass is 1.0, and α uses ⟨√m⟩² = 1.1. Summed over the polar modes, α is 1.72, and with a mean phonon of 46 meV the length √(ħ/2mω) is 8.6 Å. The polaron is bound by 80.3 meV, and its mass is 1.5. By direction and band, the masses run from about 0.62 to 2.2 or more, so one mass stands for them only roughly. Another valley at the zone-boundary point k = (0.5, 0, 0), 0.08 eV further from the gap, is left out.", "Holes, at the zone-boundary point k = (0.5, 0, 0): the conductivity mass is 0.63, and α uses ⟨√m⟩² = 0.64. Summed over the polar modes, α is 1.28, and with a mean phonon of 47 meV the length √(ħ/2mω) is 11.3 Å. The polaron is bound by 60.4 meV, and its mass is 0.80.", "The stiffness against its softest strain is too small, or too uncertain, to tell whether the structure is mechanically stable."]}, "run_times": {"this_property": ["r²SCAN DFPT Γ-point phonons, permittivity and Born charges with their ground state (8 atoms, 72 k-points, further k-points of its own for the field's response): 22 s on 16 vCPUs (AMD EPYC).", "r²SCAN single point with band energies, 4 runs (8 atoms, 48 k-points): from 9 s (bands at 4 k-points) to 22 s (bands at 56 k-points) on 4 vCPUs (Intel Xeon), summing to 64 s.", "Together these used 10 vCPU-minutes."]}}